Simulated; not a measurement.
{"formula": "C13H18N2O5", "space_group": "P2_1", "property": "band gap", "method": {"name": "HSE06, without phonons or spin–orbit coupling, but for the values that name the coupling", "program": "dft", "known_error": "In our tests on crystals of molecules or rare-gas atoms, HSE06's gap was 2 to 4.6 eV narrower than our G₀W₀'s and 3.8 narrower than one measured band gap, though 0.3 above one edge of absorption."}, "notes": ["Coordinates of k are in the reciprocal axes of the conventional cell."], "values": {"band_gap_eV": 4.69, "gap_type": "indirect, but nearly direct", "valence_top_at": "Γ", "conduction_bottom_at": "zone-boundary point k = (0.5, 0, 0)", "least_direct_gap_eV": 4.71, "least_direct_gap_at": "Γ", "band_gap_with_spin_orbit_eV": 4.69}, "structure": {"cell": {"a": 6.783, "b": 10.332, "c": 9.457, "beta": 105.36}, "sites": [["C", "2a", -0.0128, 0, 0.4674], ["C", "2a", 0.0794, 0.4894, 0.1621], ["C", "2a", 0.1155, 0.8804, 0.508], ["C", "2a", 0.1612, 0.5792, 0.9405], ["C", "2a", 0.2722, 0.3604, 0.0368], ["C", "2a", 0.3076, 0.7446, 0.3974], ["C", "2a", 0.341, 0.9114, 0.574], ["C", "2a", 0.3568, 0.2317, 0.8438], ["C", "2a", 0.3492, 0.8956, 0.1941], ["C", "2a", 0.3917, 0.3442, 0.9269], ["C", "2a", 0.3998, 0.7825, 0.2754], ["C", "2a", 0.4447, 0.7857, 0.5473], ["C", "2a", 0.4562, 0.9274, 0.0925], ["H", "2a", 0.0048, 0.616, 0.913], ["H", "2a", 0.0204, 0.0641, 0.5639], ["H", "2a", 0.0358, 0.0514, 0.3803], ["H", "2a", 0.0711, 0.9431, 0.8652], ["H", "2a", 0.0616, 0.5926, 0.1787], ["H", "2a", 0.0587, 0.8219, 0.5861], ["H", "2a", 0.172, 0.4461, 0.2631], ["H", "2a", 0.1963, 0.545, 0.8412], ["H", "2a", 0.2632, 0.6596, 0.9862], ["H", "2a", 0.2427, 0.1629, 0.8578], ["H", "2a", 0.2297, 0.9575, 0.2123], ["H", "2a", 0.3018, 0.5445, 0.6094], ["H", "2a", 0.2913, 0.6391, 0.3965], ["H", "2a", 0.3862, 0.9884, 0.5081], ["H", "2a", 0.397, 0.3007, 0.456], ["H", "2a", 0.4212, 1.0159, 0.0294], ["H", "2a", 0.4226, 0.0397, 0.7255], ["H", "2a", 0.4669, 0.2156, 0.2545], ["O", "2a", 0.1127, 0.805, 0.3799], ["O", "2a", 0.222, 0.4659, 0.5782], ["O", "2a", 0.2568, 0.2667, 0.1163], ["O", "2a", 0.3878, 0.9463, 0.7221], ["O", "2a", 0.4337, 0.6908, 0.6535], ["N", "2a", 0.1811, 0.4738, 0.0458], ["N", "2a", 0.4572, 0.2012, 0.7458]], "relaxed_in": "r²SCAN+rVV10", "starting_structure": "a measured one from the Crystallography Open Database"}, "ground_state": {"method": "r²SCAN+rVV10", "program": "dft", "energy_above_hull_meV_per_atom": 205, "band_gap_eV": 3.58, "magnetic_order": "none"}, "notes_on_the_results": {"notes": ["Spin–orbit coupling doesn't change the gap in r²SCAN on this structure, and so is taken not to change HSE06's.", "The remaining notes are on the crystal's structure and ground state.", "Its volume ends 5% smaller than in the measured structure from which it began. The calculation leaves out thermal and zero-point expansion."]}, "run_times": {"this_property": ["HSE06 single point with band energies (76 atoms, 12 k-points, bands at 7 k-points): 94 s on 16 vCPUs (Intel Xeon).", "r²SCAN single point, 2 runs (76 atoms): 15 s (20 k-points) and 53 s (60 k-points) on 16 vCPUs.", "r²SCAN single point with band energies, 2 runs (76 atoms, 20 k-points): 40 s (bands at 37 k-points) and 72 s (bands at 53 k-points) on 16 vCPUs (Intel Xeon).", "r²SCAN+SOC single point with band energies (76 atoms, 20 k-points, with a search for the band edges over many further k-points): 6.0 min on 16 vCPUs (Intel Xeon).", "Together these used 2.8 vCPU-hours.", "Of these, the runs added for a study of the band edges with spin–orbit coupling (methods run: r²SCAN, r²SCAN+SOC) used 2.4 vCPU-hours.", "A calculation may also rest on runs that weren't added for it."]}}